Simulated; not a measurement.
{"series": "β-Hydride elimination from X in Si(NMe2)3X, in the gas", "what_changes": "the ligand X", "about": "These values are gathered from the members' own records, and the series may have further members that aren't given here. A pair of members is compared in the methods that have both. The methods disagree on it if two put it in opposite orders, each by more than any stated margin, and it's otherwise too close to tell if one is within that margin. Signs are counted likewise. A percentage is null where the mean size is within the margin. Agreement between methods doesn't show that they're right.", "quantities": [{"quantity": "the reaction's enthalpy at 298 K, in kJ/mol", "methods_and_checks": ["Single points, in Gaussian bases, on PBE0-D3(BJ) structures, with shared vibrational and spin–orbit terms. CCSD(T) is in a triple-zeta basis, with MP2's correction to quadruple zeta. A member may never have been made. The check that follows covers only the members that are marked as within it. On 16 measured enthalpies of reductive elimination (of H2, CH4, SiH4 or a halogen, mostly from groups 13 and 14), ωB97M-V is off by a mean of 11 kJ/mol (3.7%), and passes the marks that were set beforehand."], "members": [{"member": "SiEt(NMe2)3 (X = Et)", "ωB97M-V": 130.1, "PBE0-D3(BJ)": 140.6, "r²SCAN-D4": 132.6, "ωB97M(2)": 128.4, "CCSD(T)": 123.3}, {"member": "Si(nPr)(NMe2)3 (X = nPr, propyl)", "ωB97M-V": 119.8, "PBE0-D3(BJ)": 127.4, "r²SCAN-D4": 119.1, "ωB97M(2)": 118.3, "CCSD(T)": 114.6}, {"member": "Si(iPr)(NMe2)3 (X = iPr, isopropyl)", "ωB97M-V": 116.3, "PBE0-D3(BJ)": 121.8, "r²SCAN-D4": 113.9, "ωB97M(2)": 114.3, "CCSD(T)": 110.8}, {"member": "Si(nBu)(NMe2)3 (X = nBu, butyl)", "ωB97M-V": 122.7, "PBE0-D3(BJ)": 130.1, "r²SCAN-D4": 121.7, "ωB97M(2)": 121.3, "CCSD(T)": 117.5}, {"member": "Si(iBu)(NMe2)3 (X = iBu, isobutyl)", "ωB97M-V": 110.1, "PBE0-D3(BJ)": 114.4, "r²SCAN-D4": 105.9, "ωB97M(2)": 108.3, "CCSD(T)": 105.8}, {"member": "Si(tBu)(NMe2)3 (X = tBu, tert-butyl)", "ωB97M-V": 93.7, "PBE0-D3(BJ)": 96.4, "r²SCAN-D4": 87.0, "ωB97M(2)": 91.5, "CCSD(T)": 89.7}, {"member": "Si(vinyl)(NMe2)3 (X = vinyl, vinyl)", "ωB97M-V": 185.7, "PBE0-D3(BJ)": 203.7, "r²SCAN-D4": 195.0, "ωB97M(2)": 179.6, "CCSD(T)": 178.0}, {"member": "Si(NHMe)(NMe2)3 (X = NHMe, methylamido)", "ωB97M-V": 178.3, "PBE0-D3(BJ)": 186.2, "r²SCAN-D4": 181.2, "ωB97M(2)": 175.2, "CCSD(T)": 171.4}, {"member": "Si(NHEt)(NMe2)3 (X = NHEt, ethylamido)", "ωB97M-V": 160.4, "PBE0-D3(BJ)": 165.5, "r²SCAN-D4": 159.1, "ωB97M(2)": 157.6, "CCSD(T)": 156.1}, {"member": "Si(NHiPr)(NMe2)3 (X = NHiPr, isopropylamido)", "ωB97M-V": 152.1, "PBE0-D3(BJ)": 154.5, "r²SCAN-D4": 148.2, "ωB97M(2)": 149.7, "CCSD(T)": 149.1}, {"member": "Si(NMe2)4 (X = NMe2, dimethylamido)", "ωB97M-V": 167.6, "PBE0-D3(BJ)": 172.3, "r²SCAN-D4": 165.7, "ωB97M(2)": 164.2, "CCSD(T)": 161.2}, {"member": "Si(NMe2)3(NEtMe) (X = NEtMe, ethylmethylamido)", "ωB97M-V": 150.0, "PBE0-D3(BJ)": 151.5, "r²SCAN-D4": 143.9, "ωB97M(2)": 146.3, "CCSD(T)": 145.4}, {"member": "Si(NMe2)3(NEt2) (X = NEt2, diethylamido)", "ωB97M-V": 146.9, "PBE0-D3(BJ)": 148.0, "r²SCAN-D4": 139.7, "ωB97M(2)": 142.4, "CCSD(T)": 142.1}, {"member": "Si(NMe2)3(NiPr2) (X = NiPr2, diisopropylamido)", "ωB97M-V": 126.7, "PBE0-D3(BJ)": 124.0, "r²SCAN-D4": 114.2, "ωB97M(2)": 120.6, "CCSD(T)": 121.2}, {"member": "Si(NMe2)3(OMe) (X = OMe, methoxo)", "ωB97M-V": 207.6, "PBE0-D3(BJ)": 209.5, "r²SCAN-D4": 211.1, "ωB97M(2)": 202.7, "CCSD(T)": 204.2}, {"member": "Si(NMe2)3(OEt) (X = OEt, ethoxo)", "ωB97M-V": 184.8, "PBE0-D3(BJ)": 183.5, "r²SCAN-D4": 183.3, "ωB97M(2)": 180.7, "CCSD(T)": 184.7}, {"member": "Si(NMe2)3(OiPr) (X = OiPr, isopropoxo)", "ωB97M-V": 173.0, "PBE0-D3(BJ)": 169.3, "r²SCAN-D4": 168.6, "ωB97M(2)": 169.7, "CCSD(T)": 174.7}, {"member": "Si(NMe2)3(O2CH) (X = O2CH, formato)", "ωB97M-V": 96.2, "PBE0-D3(BJ)": 90.4, "r²SCAN-D4": 87.7, "ωB97M(2)": 86.8, "CCSD(T)": 92.3}], "agreement": {"margin": 4.0, "all methods": {"on_each_member's_sign": {"agree": 18, "disagree": 0}, "on_each_pair's_order": {"agree": 138, "disagree": 2, "too_close_to_tell": 13}}, "PBE0-D3(BJ) against ωB97M-V": {"on_each_member's_sign": {"agree": 18, "disagree": 0}, "on_each_pair's_order": {"agree": 140, "disagree": 0, "too_close_to_tell": 13}, "mean_difference": 3.73, "mean_absolute_difference_as_percent_of_the_mean_size": 3.6, "mean_absolute_difference_in_changes_between_members_as_percent_of_their_mean_size": 16.1}, "r²SCAN-D4 against ωB97M-V": {"on_each_member's_sign": {"agree": 18, "disagree": 0}, "on_each_pair's_order": {"agree": 141, "disagree": 1, "too_close_to_tell": 11}, "mean_difference": -2.45, "mean_absolute_difference_as_percent_of_the_mean_size": 3.1, "mean_absolute_difference_in_changes_between_members_as_percent_of_their_mean_size": 14.7}, "ωB97M(2) against ωB97M-V": {"on_each_member's_sign": {"agree": 18, "disagree": 0}, "on_each_pair's_order": {"agree": 144, "disagree": 0, "too_close_to_tell": 9}, "mean_difference": -3.58, "mean_absolute_difference_as_percent_of_the_mean_size": 2.5, "mean_absolute_difference_in_changes_between_members_as_percent_of_their_mean_size": 5.7}, "CCSD(T) against ωB97M-V": {"on_each_member's_sign": {"agree": 18, "disagree": 0}, "on_each_pair's_order": {"agree": 143, "disagree": 0, "too_close_to_tell": 10}, "mean_difference": -4.44, "mean_absolute_difference_as_percent_of_the_mean_size": 3.2, "mean_absolute_difference_in_changes_between_members_as_percent_of_their_mean_size": 6.3}}}, {"quantity": "the saddle point's enthalpy over the separate reactants at 298 K, in kJ/mol", "methods_and_checks": ["Single points, in Gaussian bases, on PBE0-D3(BJ) structures, with shared vibrational and spin–orbit terms. CCSD(T) is in a triple-zeta basis, with MP2's correction to quadruple zeta. A member may never have been made. The check that follows covers only the members that are marked as within it. A check on 9 measured activation energies (of β-hydride elimination from alkyls of B, Al and Ga, and of the decay of SiH4, Si2H6 and GeH4) missed its marks, as only 5 gave a saddle in PBE0. With ωB97M-V added for such saddles, 9 of the same cases give one, and ωB97M-V is off by a mean of 10 kJ/mol (6.3%), and most on Si2H6, whose saddle lies under its products. Its changes between like molecules are 83% off, and too few are clear for a verdict."], "members": [{"member": "SiEt(NMe2)3 (X = Et)", "ωB97M-V": 361.8, "PBE0-D3(BJ)": 351.8, "r²SCAN-D4": 340.7, "ωB97M(2)": 364.2, "CCSD(T)": 361.6}, {"member": "Si(nPr)(NMe2)3 (X = nPr, propyl)", "ωB97M-V": 336.8, "PBE0-D3(BJ)": 330.5, "r²SCAN-D4": 320.1, "ωB97M(2)": 339.5, "CCSD(T)": 339.4}, {"member": "Si(iPr)(NMe2)3 (X = iPr, isopropyl)", "ωB97M-V": 356.7, "PBE0-D3(BJ)": 344.6, "r²SCAN-D4": 334.5, "ωB97M(2)": 359.1, "CCSD(T)": 357.1}, {"member": "Si(nBu)(NMe2)3 (X = nBu, butyl)", "ωB97M-V": 336.0, "PBE0-D3(BJ)": 330.3, "r²SCAN-D4": 320.1, "ωB97M(2)": 339.2, "CCSD(T)": 339.0}, {"member": "Si(iBu)(NMe2)3 (X = iBu, isobutyl)", "ωB97M-V": 311.7, "PBE0-D3(BJ)": 304.8, "r²SCAN-D4": 293.4, "ωB97M(2)": 314.3, "CCSD(T)": 316.3}, {"member": "Si(tBu)(NMe2)3 (X = tBu, tert-butyl)", "ωB97M-V": 359.0, "PBE0-D3(BJ)": 345.7, "r²SCAN-D4": 334.9, "ωB97M(2)": 361.6, "CCSD(T)": 360.0}, {"member": "Si(vinyl)(NMe2)3 (X = vinyl, vinyl)", "ωB97M-V": 365.1, "PBE0-D3(BJ)": 362.0, "r²SCAN-D4": 347.1, "ωB97M(2)": 369.4, "CCSD(T)": 369.9}, {"member": "Si(NHMe)(NMe2)3 (X = NHMe, methylamido)", "ωB97M-V": 330.7, "PBE0-D3(BJ)": 320.7, "r²SCAN-D4": 311.9, "ωB97M(2)": 332.0, "CCSD(T)": 331.7}, {"member": "Si(NHEt)(NMe2)3 (X = NHEt, ethylamido)", "ωB97M-V": 319.7, "PBE0-D3(BJ)": 308.8, "r²SCAN-D4": 297.1, "ωB97M(2)": 319.6, "CCSD(T)": 320.8}, {"member": "Si(NHiPr)(NMe2)3 (X = NHiPr, isopropylamido)", "ωB97M-V": 304.6, "PBE0-D3(BJ)": 294.8, "r²SCAN-D4": 283.5, "ωB97M(2)": 305.9, "CCSD(T)": 308.5}, {"member": "Si(NMe2)4 (X = NMe2, dimethylamido)", "ωB97M-V": 333.8, "PBE0-D3(BJ)": 324.2, "r²SCAN-D4": 314.7, "ωB97M(2)": 335.3, "CCSD(T)": 334.8}, {"member": "Si(NMe2)3(NEtMe) (X = NEtMe, ethylmethylamido)", "ωB97M-V": 312.1, "PBE0-D3(BJ)": 301.7, "r²SCAN-D4": 288.8, "ωB97M(2)": 311.5, "CCSD(T)": 312.0}, {"member": "Si(NMe2)3(NEt2) (X = NEt2, diethylamido)", "ωB97M-V": 310.1, "PBE0-D3(BJ)": 299.4, "r²SCAN-D4": 286.5, "ωB97M(2)": 309.1, "CCSD(T)": 309.9}, {"member": "Si(NMe2)3(NiPr2) (X = NiPr2, diisopropylamido)", "ωB97M-V": 309.9, "PBE0-D3(BJ)": 300.7, "r²SCAN-D4": 288.0, "ωB97M(2)": 309.2, "CCSD(T)": 311.4}, {"member": "Si(NMe2)3(OMe) (X = OMe, methoxo)", "ωB97M-V": 312.5, "PBE0-D3(BJ)": 299.8, "r²SCAN-D4": 293.6, "ωB97M(2)": 313.1, "CCSD(T)": 316.9}, {"member": "Si(NMe2)3(OEt) (X = OEt, ethoxo)", "ωB97M-V": 298.4, "PBE0-D3(BJ)": 285.7, "r²SCAN-D4": 278.7, "ωB97M(2)": 298.1, "CCSD(T)": 302.5}, {"member": "Si(NMe2)3(OiPr) (X = OiPr, isopropoxo)", "ωB97M-V": 287.4, "PBE0-D3(BJ)": 275.8, "r²SCAN-D4": 268.8, "ωB97M(2)": 287.6, "CCSD(T)": 292.2}, {"member": "Si(NMe2)3(O2CH) (X = O2CH, formato)", "ωB97M-V": 227.1, "PBE0-D3(BJ)": 211.3, "r²SCAN-D4": 202.9, "ωB97M(2)": 225.2, "CCSD(T)": 230.5}], "agreement": {"margin": 4.0, "all methods": {"on_each_member's_sign": {"agree": 18, "disagree": 0}, "on_each_pair's_order": {"agree": 131, "disagree": 0, "too_close_to_tell": 22}}, "PBE0-D3(BJ) against ωB97M-V": {"on_each_member's_sign": {"agree": 18, "disagree": 0}, "on_each_pair's_order": {"agree": 135, "disagree": 0, "too_close_to_tell": 18}, "mean_difference": -10.0, "mean_absolute_difference_as_percent_of_the_mean_size": 3.1, "mean_absolute_difference_in_changes_between_members_as_percent_of_their_mean_size": 9.7}, "r²SCAN-D4 against ωB97M-V": {"on_each_member's_sign": {"agree": 18, "disagree": 0}, "on_each_pair's_order": {"agree": 133, "disagree": 0, "too_close_to_tell": 20}, "mean_difference": -20.4, "mean_absolute_difference_as_percent_of_the_mean_size": 6.4, "mean_absolute_difference_in_changes_between_members_as_percent_of_their_mean_size": 8.5}, "ωB97M(2) against ωB97M-V": {"on_each_member's_sign": {"agree": 18, "disagree": 0}, "on_each_pair's_order": {"agree": 134, "disagree": 0, "too_close_to_tell": 19}, "mean_difference": 1.14, "mean_absolute_difference_as_percent_of_the_mean_size": 0.5, "mean_absolute_difference_in_changes_between_members_as_percent_of_their_mean_size": 5.6}, "CCSD(T) against ωB97M-V": {"on_each_member's_sign": {"agree": 18, "disagree": 0}, "on_each_pair's_order": {"agree": 132, "disagree": 0, "too_close_to_tell": 21}, "mean_difference": 2.28, "mean_absolute_difference_as_percent_of_the_mean_size": 0.7, "mean_absolute_difference_in_changes_between_members_as_percent_of_their_mean_size": 6.1}}}]}